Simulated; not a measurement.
{"formula": "Y2FeAu", "space_group": "P4/mmm", "property": "magnetic ordering temperature, exchange couplings and magnons", "method": {"name": "r²SCAN linear response, with a classical Monte Carlo", "program": "The DFT code and UppASD 6.0.2"}, "notes": ["The spins are turned slightly, with all the electrons free to relax, and the energy is mapped on E = −Σ J e·e over pairs of unit vectors, so a positive J favours parallel spins.", "The Curie–Weiss temperature is much rougher than an ordering temperature, and can have the wrong sign where couplings compete.", "A coupling's neighbours are the number of such pairs that an atom of its first site has, on average.", "The values leave out spin–orbit coupling.", "The remaining notes are on the crystal's structure and ground state.", "r²SCAN puts the magnetic metals Cr, Fe and Co too low in energy beside many of their compounds, so one that has been made can seem unstable, most of all where that element is among its competing phases.", "r²SCAN can give a metal moments that are too large, or that the real one lacks, and can choose the wrong order."], "caution": "Some of these results are doubtful; see the notes after them.", "structure": {"cell": {"a": 3.491, "c": 7.244}, "sites": [["Y", "2g", 0, 0, 0.2438], ["Fe", "1c", 0.5, 0.5, 0], ["Au", "1d", 0.5, 0.5, 0.5]], "relaxed_in": "r²SCAN", "starting_structure": "a guess, made by putting other elements into a known structure and scaling its cell"}, "values": {"neel_temperature_K": 464, "mean_field_temperature_K": 607, "curie_weiss_temperature_K": 479, "model_keeps_the_order": true, "magnon_bandwidth_meV": 228, "fastest_magnon_speed_km_per_s": 26, "mean_spins_with_what_they_induce_μB": {"Fe": 2.04}, "chief_couplings": [{"pair": "Fe–Fe", "distance_Å": 3.49, "neighbours": 4, "spins": "parallel", "J_meV": 27.0}, {"pair": "Fe–Fe", "distance_Å": 4.94, "neighbours": 4, "spins": "parallel", "J_meV": 3.4}, {"pair": "Fe–Fe", "distance_Å": 6.98, "neighbours": 4, "spins": "parallel", "J_meV": 5.5}, {"pair": "Fe–Fe", "distance_Å": 7.24, "neighbours": 2, "spins": "opposed", "J_meV": 1.8}, {"pair": "Fe–Fe", "distance_Å": 7.81, "neighbours": 8, "spins": "parallel", "J_meV": -0.8}, {"pair": "Fe–Fe", "distance_Å": 10.06, "neighbours": 8, "spins": "opposed", "J_meV": -0.9}]}, "ground_state": {"method": "r²SCAN", "program": "dft", "energy_above_hull_meV_per_atom": 195, "magnetic_order": "antiferromagnetic"}, "notes_on_the_results": {"notes": ["With all its spins parallel, the crystal lies 5.8 meV per spin above this order in r²SCAN, which is far less than in the model. So its spins don't follow the model, and none of these values can be relied on.", "In this calculation it is a metal. The moment on Y (0.31 μB) counts as induced, and not as a spin. Induced moments are by Hirshfeld's partitioning.", "All of one atom's couplings add up to: Fe +157 meV. In such a sum each counts as positive where it favours this order. The model fades them out between 12 and 24 Å, and each sum is of the faded ones, though the chief couplings are given whole. In the model, parallel spins lie 17 meV per spin above this order, with the structure held.", "In the model this order is stable against every small turn, so no spiral, canting or other order lies lower.", "The magnons are from linear spin-wave theory without anisotropy. The long waves' speed in the slowest direction couldn't be settled. The higher magnons would be broadened by the electrons' spin flips.", "The response is on a k-mesh of 648 points, with a smearing of 0.1 eV.", "A metal's distant couplings converge slowly. In our test on 142 metals of up to 16 atoms, by the force theorem, a k-mesh 1.5 times as fine, with the couplings faded out by 36 Å, changed the mean-field temperature by a median 1%. It changed those stiffnesses and magnon speeds that we would give as values by a median 3%, and one in ten by over 14%, and it reversed the order's stability against small turns in 9 of the metals."]}, "run_times": {"this_property": ["r²SCAN single point (8 atoms, 98 k-points, spin-polarised, light settings): 12 s on 4 vCPUs (AMD EPYC).", "r²SCAN single point with exchange couplings (8 atoms, 648 k-points, spin-polarised): 7.4 min on 8 vCPUs (Intel Xeon).", "UppASD, classical Heisenberg Monte Carlo temperature scan with the model's ground state and spin waves (2 spins and 662 couplings per cell, supercells of some thousands of spins): 6.1 min on 2 vCPUs (AMD EPYC).", "Together these used 72 vCPU-minutes."]}}